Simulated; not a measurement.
{"formula": "Cr2TiO5", "space_group": "C2/c", "property": "orbital make-up of the electronic states", "method": {"name": "r²SCAN+U (U = 1 eV on Cr and 1.4 eV on Ti), with Löwdin's projections of the states", "program": "our DFT code", "known_error": "In our tests on eleven compounds of Cr to Ni, VASP's U, which acts on other orbitals than our DFT code's, gave the d states 1 to 9 points more of the valence edge, in one made the lowest empty state another band's, and moved the d states' centre up by up to 0.4 eV and the anion's p down by up to 0.6 in the five where those were compared, while another choice of orbitals often changes a share by 10 to 60% of itself."}, "notes": ["Our DFT code projects the states on free atoms' orbitals, made orthogonal by Löwdin's method, and our own script averages over energy, so counts and shares are approximate.", "A shell's centre is the mean energy of the middle 80% of its filled states, over all its element's atoms, and its marks are the means around their 10% and 90% points. Its count includes its share of the bonds, so a formally empty shell has one too.", "What a shell has below the lowest energy that is counted, as in the 2s bands of N, O and F, is left out, so its count can be short.", "Energies are from the valence-band top, and states are counted down to −12 eV. A shell may have gaps between its marks, so its centre is a mean and needn't be a level. Weight in a distant band can pull a mark far out, and the centre too.", "The U lowers the filled states of the shell that it acts on and raises the empty ones, so these figures depend on its size.", "The shares of the highest filled and the lowest empty state are means over any states that are degenerate with them. Those within 0.3 eV can differ, since a flatter band nearby can outweigh that state.", "The rest of the states lies in shells that aren't named, such as most elements' outer s, or in no orbital, as between the atoms. Most metals' empty p shells aren't projected on, so their neighbours' counts and shares take in part of that weight.", "The remaining notes are on the crystal's structure and ground state.", "In our tests on oxides, the gap in r²SCAN with a U missed measured ones by 0.5 eV on average, and was about as often too wide as too narrow.", "r²SCAN+U can choose the wrong magnetic order, or give one to a crystal that really has none."], "caution": "The crystal's structure or ground state is in some doubt; see the notes after the results.", "structure": {"cell": {"a": 9.789, "b": 5.028, "c": 7.135, "beta": 111.72}, "sites": [["Cr", "8f", 0.1233, 0.4933, 0.2135], ["Ti", "4a", 0, 0, 0], ["O", "4e", 0, 0.8068, 0.25], ["O", "8f", 0.0828, 0.3366, 0.4458], ["O", "8f", 0.1876, 0.1512, 0.1524]], "relaxed_in": "r²SCAN+U (U = 1 eV on Cr and 1.4 eV on Ti)", "starting_structure": "a calculated one from the Alexandria database"}, "values": {"filled_shells": {"Cr 3d": {"electrons_per_atom": 4.1, "centre_eV": -2.56, "lower_mark_eV": -5.7, "upper_mark_eV": -0.4}, "Ti 3d": {"electrons_per_atom": 1.9, "centre_eV": -4.45, "lower_mark_eV": -6.1, "upper_mark_eV": -1.6}, "O 2p": {"electrons_per_atom": 5.0, "centre_eV": -3.84, "lower_mark_eV": -5.9, "upper_mark_eV": -1.6}}, "shares_within_0.3_eV_of_the_valence_band_top_percent": {"Cr 3d": 49, "O 2p": 42, "Ti 3d": 5, "the rest": 3}, "shares_within_0.3_eV_of_the_conduction_band_bottom_percent": {"Ti 3d": 73, "Cr 3d": 16, "O 2p": 8, "the rest": 3}, "shares_of_the_highest_filled_state_percent": {"Cr 3d": 49, "O 2p": 43, "Ti 3d": 5, "the rest": 3}, "shares_of_the_lowest_empty_state_percent": {"Ti 3d": 75, "Cr 3d": 15, "O 2p": 6, "the rest": 3}}, "ground_state": {"method": "r²SCAN+U", "program": "our DFT code", "energy_above_hull_meV_per_atom": 55, "magnetic_order": "antiferromagnetic"}, "notes_on_the_results": {"notes": ["The remaining notes are on the crystal's structure and ground state.", "Another structure of this formula, one from OQMD in space group Cmcm, lies 12 meV per atom below the crystal."]}, "run_times": {"this_property": ["Our DFT code, r²SCAN+U single point with density of states (32 atoms, 60 k-points, 594-point k-mesh for the density of states, spin-polarised): 81 s on 16 vCPUs (AMD EPYC)."]}}